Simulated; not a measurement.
{"series": "Ions by the loss of NMe3 from B(NMe3)X, in the gas", "what_changes": "the ligand X", "about": "These values are gathered from the members' own records, and the series may have further members that aren't given here. A pair of members is compared in the methods that have both. The methods disagree on it if two put it in opposite orders, each by more than any stated margin, and it's otherwise too close to tell if one is within that margin. Signs are counted likewise. A percentage is null where the mean size is within the margin. Agreement between methods doesn't show that they're right.", "quantities": [{"quantity": "the threshold at 0 K of dissociative ionisation, in eV", "methods_and_checks": ["A threshold is the least energy that an electron has to bring for the parts at rest, with no barrier or resonance calculated, and a negative one means that the step gives out energy. Single points in PySCF, in a triple-zeta basis with diffuse functions (quadruple zeta for CCSD(T)), on ωB97X-D3(BJ) structures, with a shared spin–orbit shift and, unless the value is vertical, zero-point energy. A member may never have been made. Each ion has the lowest form that any start reached. Other isomers weren't searched for, and may lie lower. The check that follows covers only the members that are marked as within it. On 16 measured thresholds of dissociative ionisation (of halomethanes, three hydrides and three carbonyls), ωB97M-V is off by a mean of 0.25 eV (2.1%), which passes the limit of 3% that was set beforehand, as do its trends."], "members": [{"member": "e⁻ + BH(NMe3) → BH⁺ + NMe3 + 2 e⁻ (X = H)", "note": "The methods disagree on the spin of BH(NMe3): the triplet is lower in r²SCAN-D4, by up to 0.16 eV. The relaxed BH(NMe3) is taken as the singlet in every method.", "ωB97M-V": 10.8, "PBE0-D3(BJ)": 10.73, "r²SCAN-D4": 10.63, "B2GP-PLYP-D3(BJ)": 10.59, "CCSD(T)": 10.84}, {"member": "e⁻ + BMe(NMe3) → BMe⁺ + NMe3 + 2 e⁻ (X = Me)", "ωB97M-V": 9.29, "PBE0-D3(BJ)": 9.16, "r²SCAN-D4": 9.02, "B2GP-PLYP-D3(BJ)": 9.15, "CCSD(T)": 9.42}, {"member": "e⁻ + BCl(NMe3) → BCl⁺ + NMe3 + 2 e⁻ (X = Cl)", "ωB97M-V": 10.44, "PBE0-D3(BJ)": 10.33, "r²SCAN-D4": 10.18, "B2GP-PLYP-D3(BJ)": 10.29, "CCSD(T)": 10.54}], "agreement": {"margin": 0.05, "all methods": {"on_each_member's_sign": {"agree": 3, "disagree": 0}, "on_each_pair's_order": {"agree": 3, "disagree": 0}}, "PBE0-D3(BJ) against ωB97M-V": {"on_each_member's_sign": {"agree": 3, "disagree": 0}, "on_each_pair's_order": {"agree": 3, "disagree": 0}, "mean_difference": -0.103, "mean_absolute_difference_as_percent_of_the_mean_size": 1.0, "mean_absolute_difference_in_changes_between_members_as_percent_of_their_mean_size": 4.0}, "r²SCAN-D4 against ωB97M-V": {"on_each_member's_sign": {"agree": 3, "disagree": 0}, "on_each_pair's_order": {"agree": 3, "disagree": 0}, "mean_difference": -0.233, "mean_absolute_difference_as_percent_of_the_mean_size": 2.3, "mean_absolute_difference_in_changes_between_members_as_percent_of_their_mean_size": 6.6}, "B2GP-PLYP-D3(BJ) against ωB97M-V": {"on_each_member's_sign": {"agree": 3, "disagree": 0}, "on_each_pair's_order": {"agree": 3, "disagree": 0}, "mean_difference": -0.167, "mean_absolute_difference_as_percent_of_the_mean_size": 1.6, "mean_absolute_difference_in_changes_between_members_as_percent_of_their_mean_size": 4.6}, "CCSD(T) against ωB97M-V": {"on_each_member's_sign": {"agree": 3, "disagree": 0}, "on_each_pair's_order": {"agree": 3, "disagree": 0}, "mean_difference": 0.09, "mean_absolute_difference_as_percent_of_the_mean_size": 0.9, "mean_absolute_difference_in_changes_between_members_as_percent_of_their_mean_size": 6.0}}}, {"quantity": "the threshold at 0 K of dissociative attachment, with the electron on what remains, in eV", "methods_and_checks": ["A threshold is the least energy that an electron has to bring for the parts at rest, with no barrier or resonance calculated, and a negative one means that the step gives out energy. Single points in PySCF, in a triple-zeta basis with diffuse functions (quadruple zeta for CCSD(T)), on ωB97X-D3(BJ) structures, with a shared spin–orbit shift and, unless the value is vertical, zero-point energy. A member may never have been made. Each ion has the lowest form that any start reached. Other isomers weren't searched for, and may lie lower. Thresholds of attachment aren't checked against measurements."], "members": [{"member": "e⁻ + BH(NMe3) → BH⁻ + NMe3 (X = H)", "note": "The methods disagree on the spin of BH(NMe3): the triplet is lower in r²SCAN-D4, by up to 0.16 eV. The relaxed BH(NMe3) is taken as the singlet in every method.", "ωB97M-V": 0.92, "PBE0-D3(BJ)": 0.82, "r²SCAN-D4": 0.74, "B2GP-PLYP-D3(BJ)": 0.93, "CCSD(T)": 0.95}, {"member": "e⁻ + BCl(NMe3) → BCl⁻ + NMe3 (X = Cl)", "ωB97M-V": 0.64, "PBE0-D3(BJ)": 0.51, "r²SCAN-D4": 0.43, "B2GP-PLYP-D3(BJ)": 0.62, "CCSD(T)": 0.67}], "agreement": {"margin": 0.05, "all methods": {"on_each_member's_sign": {"agree": 2, "disagree": 0}, "on_each_pair's_order": {"agree": 1, "disagree": 0}}, "PBE0-D3(BJ) against ωB97M-V": {"on_each_member's_sign": {"agree": 2, "disagree": 0}, "on_each_pair's_order": {"agree": 1, "disagree": 0}, "mean_difference": -0.115, "mean_absolute_difference_as_percent_of_the_mean_size": 14.7, "mean_absolute_difference_in_changes_between_members_as_percent_of_their_mean_size": 10.7}, "r²SCAN-D4 against ωB97M-V": {"on_each_member's_sign": {"agree": 2, "disagree": 0}, "on_each_pair's_order": {"agree": 1, "disagree": 0}, "mean_difference": -0.195, "mean_absolute_difference_as_percent_of_the_mean_size": 25.0, "mean_absolute_difference_in_changes_between_members_as_percent_of_their_mean_size": 10.7}, "B2GP-PLYP-D3(BJ) against ωB97M-V": {"on_each_member's_sign": {"agree": 2, "disagree": 0}, "on_each_pair's_order": {"agree": 1, "disagree": 0}, "mean_difference": -0.005, "mean_absolute_difference_as_percent_of_the_mean_size": 1.9, "mean_absolute_difference_in_changes_between_members_as_percent_of_their_mean_size": 10.7}, "CCSD(T) against ωB97M-V": {"on_each_member's_sign": {"agree": 2, "disagree": 0}, "on_each_pair's_order": {"agree": 1, "disagree": 0}, "mean_difference": 0.03, "mean_absolute_difference_as_percent_of_the_mean_size": 3.8, "mean_absolute_difference_in_changes_between_members_as_percent_of_their_mean_size": 0.0}}}]}